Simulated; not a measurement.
{"formula": "Bi2SbTe", "space_group": "R-3m", "property": "Bader charges", "method": {"name": "r²SCAN+rVV10, with Bader's analysis of the density", "program": "our DFT code", "known_error": "In our tests on over 100 crystals, our DFT code's and VASP's mean charges of an element differed by 0.01 e in the median, and by about 0.3 e at most, in perchlorates, where our DFT code's match a calculation with all the electrons."}, "notes": ["A Bader charge is not an oxidation state: in a salt it's usually smaller, and in an alloy it also counts how the atoms share the space.", "Our own script averages the atoms' charges, and gives any maximum of the density on a bond between two like atoms of a non-metal or metalloid to those atoms.", "Electrons between the atoms, as in an electride, count as an atom's unless the density has a maximum there.", "The values leave out spin–orbit coupling."], "values": {"mean_charges_e": {"Bi": 0.4, "Sb": -0.33, "Te": -0.47}, "mean_basin_volumes_Å3": {"Bi": 30.1, "Sb": 33.0, "Te": 36.1}}, "structure": {"cell": {"a": 4.467, "c": 22.453}, "sites": [["Bi", "6c", 0, 0, 0.2535], ["Sb", "3a", 0, 0, 0], ["Te", "3b", 0, 0, 0.5]], "relaxed_in": "r²SCAN+rVV10", "starting_structure": "a calculated one from the Alexandria database"}, "ground_state": {"method": "r²SCAN+rVV10", "program": "our DFT code", "energy_above_hull_meV_per_atom": 84, "magnetic_order": "none"}, "run_times": {"this_property": ["Our DFT code, r²SCAN+rVV10 single point with Bader charges (4 atoms, 1,728 k-points): 28 s on 4 vCPUs (AMD EPYC)."]}}